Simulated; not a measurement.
{"formula": "Ni6GaAs", "space_group": "P4/mmm", "property": "plasma frequency and Fermi velocity", "method": {"name": "r²SCAN", "program": "The DFT code and BoltzTraP2 26.3.1", "known_error": "In our tests on 28 metals, its plasma frequencies missed the measured ones by 13% in the median and were mostly too high, most of all in the magnets Fe and FeSn, at 1.7 and 2.6 times the measured."}, "notes": ["BoltzTraP2 interpolated the bands from 525 irreducible k-points. The sums over the Fermi surface are at 300 K, without spin–orbit coupling. The plasma frequency is Drude's, unscreened. All electrons are taken to have one mean free path λ, which isn't calculated. Correlations that make electrons heavier are left out.", "These are the figures of the magnetic order that is given, and can change much with that order."], "caution": "The crystal's structure or ground state is in some doubt; see the notes after the results.", "structure": {"cell": {"a": 5.009, "c": 3.531}, "sites": [["Ni", "2e", 0, 0.5, 0.5], ["Ni", "4j", 0.2499, 0.2499, 0], ["Ga", "1b", 0, 0, 0.5], ["As", "1d", 0.5, 0.5, 0.5]], "relaxed_in": "r²SCAN", "starting_structure": "a calculated one from the Alexandria database"}, "values": {"plasma_frequency_eV": 2.05, "rms_fermi_velocity_1e5_m_per_s": 1.84, "resistivity_times_mean_free_path_1e-16_ohm_m2": 24.5, "lowest_plasma_frequency_eV": 2.03, "highest_plasma_frequency_eV": 2.06, "resistivity_times_mean_free_path_along_best_axis_1e-16_ohm_m2": 23.5, "resistivity_times_mean_free_path_along_worst_axis_1e-16_ohm_m2": 25.1, "spin_polarisation_of_current_percent": 15}, "ground_state": {"method": "r²SCAN", "program": "dft", "energy_above_hull_meV_per_atom": 27, "magnetic_order": "ferromagnetic", "kind_of_order_is_decided_in_this_method": false}, "notes_on_the_results": {"notes": ["The plasma frequency is 2.06 eV in the ab plane and 2.03 along c, with a root mean square of 2.05.", "The resistivity times λ is 25.1 × 10⁻¹⁶ Ω m² in the ab plane and 23.5 along c, with a harmonic mean of 24.5.", "The mean plasma frequency is 1.56 eV for the majority spin and 1.34 eV for the minority spin, which add in squares. In these sums the two spins have 0.13 and 0.40 states per eV and atom, with root-mean-square velocities of 2.82 and 1.38 × 10⁵ m/s. With one relaxation time, the current's spin polarisation is 15%, in favour of the majority spin.", "The remaining notes are on the crystal's structure and ground state.", "The magnetic order is undecided, since the lowest states are too close to rank with confidence. DFT often gives a metal weak moments that the real one lacks, so this one's may not be real."]}, "run_times": {"this_property": ["r²SCAN single point with band energies, 5 runs (8 atoms, 980 k-points, spin-polarised): from 14 s (bands at 90 k-points) to 22 s (bands at 525 k-points) on 16 vCPUs (AMD EPYC), summing to 90 s.", "BoltzTraP2, band interpolation and Boltzmann transport, 3 runs (8 atoms, 12 bands): from 6 s (90 irreducible k-points) to 7 s (525 irreducible k-points) on 4 vCPUs (AMD EPYC), summing to 20 s.", "Together these used 25 vCPU-minutes."]}}